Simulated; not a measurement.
{"formula": "Co5Ir", "space_group": "Pmmn", "property": "Mössbauer parameters", "of": {"nucleus": "193Ir"}, "method": {"name": "r²SCAN", "program": "dft", "known_error": "These runs use the DFT code's usual PAW data, as the ground state did."}, "notes": ["The hyperfine field rests on the calculated magnetic order, leaves out its orbital and dipolar parts, which can be as large, and isn't given as a value. It has hardly been tested at this nucleus, and may be several times off.", "Spin–orbit coupling is left out, which can move the gradients at and beside Ir. In our tests it moved some heavy elements' by next to nothing, and Bi's in Bi₂Se₃ by over half.", "The gradients are those of the magnetic state, whose order, uneven filling of the orbitals or slight distortion can give a site a gradient or an asymmetry that the structure's symmetry forbids.", "The remaining notes are on the crystal's structure and ground state.", "The magnetic orders were compared without spin–orbit coupling, which is strong on Ir, and can change which is lowest.", "r²SCAN can give a metal moments that are too large, or that the real one lacks, and can choose the wrong order."], "values": {"sites": {"Ir": {"isomer_shift_mm_per_s": 0.84, "quadrupole_splitting_mm_per_s": -0.44, "Vzz_1e21_V_per_m2": -2.68, "asymmetry": 0.67, "Vzz_axis": "along c (towards a neighbouring Co)", "contact_hyperfine_field_T": null}}}, "structure": {"origin_choice": 2, "cell": {"a": 3.587, "b": 7.627, "c": 5.1}, "sites": [["Co", "2a", 0.25, 0.25, 0.124], ["Co", "4e", 0.25, 0.5814, 0.1189], ["Co", "4e", 0.25, 0.5834, 0.6339], ["Ir", "2a", 0.25, 0.25, 0.6234]], "relaxed_in": "r²SCAN", "starting_structure": "a calculated one from the Alexandria database"}, "ground_state": {"method": "r²SCAN", "program": "dft", "energy_above_hull_meV_per_atom": null, "magnetic_order": "ferromagnetic"}, "notes_on_the_results": {"notes": ["The parameters are for atoms at rest. Velocities are for the γ ray of 73 keV. The splitting has the sign of eQVzz, for the ground level's tabulated quadrupole moment Q of +751 mb (Stone, IAEA, INDC(NDS)-0833, 2021).", "At Ir the calculation gives a contact hyperfine field of −87.0 T, counted as positive along the crystal's net spin moment.", "By Löwdin's projections in the DFT code, Ir's d orbitals hold 8.16 electrons, and dxy + dx²−y² − (dxz + dyz)/2 − dz² is +0.01, with z along the axis of Vzz. These counts move charge from anions to cations, so they compare only between sites with like neighbours, and to about 0.03 electron. A positive imbalance makes Vzz more positive, but uneven p orbitals, which aren't counted, often outweigh it.", "The isomer shift is against Ir metal, from the density at the nucleus by a straight line that is fitted to the measured shifts of 7 sites. So few sites make the known error itself unsure, and five of them are complex ions, which we calculated in salts of our own choice.", "The remaining notes are on the crystal's structure and ground state.", "We don't give the energy above the hull, which is in doubt."]}, "run_times": {"this_property": ["r²SCAN single point with electric field gradients (12 atoms, 1,296 k-points, spin-polarised): 2.5 min on 16 vCPUs (Intel Xeon).", "r²SCAN single point with electric field gradients on a coarser k-mesh as a check (12 atoms, 630 k-points, spin-polarised): 82 s on 4 vCPUs (Intel Xeon).", "r²SCAN single point (12 atoms, 630 k-points, spin-polarised): 48 s on 16 vCPUs (AMD EPYC).", "Together these used 59 vCPU-minutes."]}}